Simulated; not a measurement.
{"title": "Dissociative adsorption, on bare Re(0001): WCl₅ dissociates at its bond to Cl", "sort": "dissociative adsorption", "process": "Steps of this sort occur in chemical vapour and atomic layer deposition. These molecules and this surface are one of many combinations that were calculated for comparison, and need not be a working process.", "equation": "WCl₅ → WCl₄* + Cl*", "notation": "A star marks what is bound to the surface.", "surface": "bare Re(0001)", "molecules": ["WCl₅, tungsten pentachloride"], "series": [{"series": "on several surfaces: WCl₅ dissociates at its bond to Cl", "what_changes": "the surface", "here": "bare Re(0001)"}, {"series": "on bare Re(0001): MCl₅ dissociates at its bond to Cl", "what_changes": "the central atom M", "here": "W"}], "method": {"slab": "The slab was cut from the bulk crystal, with 4 atomic layers. The lowest 2 are held at the bulk's places. The cell has r²SCAN+rVV10's own lattice constants. For this record DFT relaxed all but the 32 held atoms of the slab's 64 (Re₆₄), in a periodic cell of 11.01 by 11.01 Å at 120° (1.05 nm²) that is 27.5 Å high.", "dft": "Plane-wave PAW DFT in our DFT code, with a cutoff of 510 eV (around which the plane waves fade out), a 3×3 mesh of k-points centred on Γ, Gaussian smearing of 0.2 eV and a dipole correction. Each gas is one molecule in a box, at the same cutoff. Structures were converged on r²SCAN+rVV10's own forces, to 0.03 eV/Å unless a doubt says otherwise, by our optimiser, in which a learned potential only chooses the next point. Each energy is then a single point with a search for lower electronic states, magnetic ones included. The values in rev-vdW-DF2 and RPBE are such single points on r²SCAN+rVV10's structures, and not those methods' own minima or saddles. RPBE has no dispersion term, so can put a state that dispersion binds, as it does a large adsorbed molecule, far too high.", "search": "Paths were searched with the potential PET-MAD (PET-MAD-S 1.6, learned from r²SCAN without spin), with D3(BJ) added. From 6 choices of reacting atoms it relaxed 224 poses with the bonds half made, tried to climb from 34 of them to saddles, and drove the bonds from 20 other starts, and found 29 paths, repeats included. The choices were of these sorts: over one Re atom; with the molecule's W brought to a Re atom bonded to nine Re, and its Cl to a Re atom bonded to nine Re; with only the ligand brought to a Re atom bonded to nine Re. A second learned potential made 183 further searches for saddles and relaxed 200 poses of the adsorbed gas. 5 of the lowest paths were then tried in DFT. The record gives one that runs downhill from the gas if there is one, and otherwise the lowest, preferring those without side reactions. Each saddle has a negative curvature in DFT, and was followed down on both sides. A lower path, or another reaction altogether, may exist. Any barrier between the gas and the path's start wasn't searched for in DFT.", "zero_point_terms": "They are harmonic, from the vibrations of 8 atoms at and around the reacting bonds, with all the others held. Each is for r²SCAN+rVV10's own states, and needn't suit a method whose value is between others.", "warnings": "The optimiser's points go through the program's interface for dynamics, which can warn of a trajectory's energy whenever the search jumps to an unrelated structure. A real change of electronic state at a given structure shows against its single point, and is then listed as a doubt."}, "known_errors": ["This sort of step missed our check against measurements. Against 10 barriers from the gas to the dissociation of H₂, CH₄ and NH₃ on elemental metals, derived from experiments, r²SCAN+rVV10 was off by 0.34 eV on average (55% of their mean size), and too low in 9. Of 24 differences over 0.3 eV between those cases, r²SCAN+rVV10 had the right sign in 24, and was off by 0.26 eV (35%) on average. Most of the references are for a rigid face, where ours relaxes. That of H₂ on Ru is on the way in from the gas, where ours is a later saddle. No precursor was checked.", "In 97 random steps of this kind, searched with one potential, a second search with twice the tries found a path more than 0.1 eV lower, or one with no barrier, in 16, where barriers averaged 0.9 eV. Three slower ones hadn't ended, and neither search can find a mechanism that wasn't among its routes.", "On our structures, mostly of non-metals, VASP's single points repeated 133 of r²SCAN+rVV10's barriers to 0.008 eV on average (1% of their mean size), and 159 reaction energies to 0.012 eV (1%). A finer k-mesh moved such values by under 0.01 eV on average (under 1%), and by 0.17 eV at most.", "Energies are electronic ones, extrapolated to no smearing, with no zero-point, thermal or entropy terms and no spin–orbit coupling. They hold for this slab and coverage, and the slab's size wasn't varied for this case."], "doubts": ["Some of these results are doubtful; see the notes after them."], "reacting_bonds": {"site_and_mechanism": "with the molecule's W brought to a Re atom bonded to nine Re, and its Cl to a Re atom bonded to nine Re", "bonds_to_break": ["W65–Cl66"], "pairs_that_the_search_drew_together": ["W65–Re53", "Cl66–Re49"]}, "outcome": "One saddle was found on the path.", "values": [{"quantity": "barrier", "definition": "The energy of the saddle less that of the path's start.", "eV": {"r²SCAN+rVV10": 0.03, "rev-vdW-DF2": 0.04, "RPBE": 0.05}, "agreement": "The slab's 2 methods with dispersion span 0.01 eV.", "zero_point_term_to_add_eV": {"r²SCAN+rVV10": 0.0}}, {"quantity": "saddle's energy from the gas", "definition": "The energy of the saddle less that of the reactants apart. It's negative where the saddle lies below the gas's level.", "eV": {"r²SCAN+rVV10": -5.0, "rev-vdW-DF2": -4.42, "RPBE": -2.3}, "agreement": "The slab's 2 methods with dispersion agree on the sign, and span 0.58 eV, or 12% of r²SCAN+rVV10's value. RPBE, without dispersion, has the same sign as r²SCAN+rVV10.", "zero_point_term_to_add_eV": {"r²SCAN+rVV10": 0.02}}, {"quantity": "reverse barrier", "definition": "The energy of the saddle less that of the path's end.", "eV": {"r²SCAN+rVV10": 0.13, "rev-vdW-DF2": 0.16, "RPBE": 0.01}, "agreement": "The slab's 2 methods with dispersion span 0.03 eV, or 23% of r²SCAN+rVV10's value.", "zero_point_term_to_add_eV": {"r²SCAN+rVV10": 0.0}}, {"quantity": "adsorption energy", "definition": "The energy of the path's start less that of the reactants apart. It's negative where the gas binds, before it reacts. Only places near the reacting sites were searched.", "eV": {"r²SCAN+rVV10": -5.03, "rev-vdW-DF2": -4.46, "RPBE": -2.36}, "agreement": "The slab's 2 methods with dispersion agree on the sign, and span 0.57 eV, or 11% of r²SCAN+rVV10's value. RPBE, without dispersion, has the same sign as r²SCAN+rVV10.", "zero_point_term_to_add_eV": {"r²SCAN+rVV10": 0.02}}, {"quantity": "reaction energy", "definition": "The energy of the path's end less that of the reactants apart. It's negative where the step releases energy. The product is the minimum in which this path ends, and may not be the lowest.", "eV": {"r²SCAN+rVV10": -5.13, "rev-vdW-DF2": -4.58, "RPBE": -2.31}, "agreement": "The slab's 2 methods with dispersion agree on the sign, and span 0.55 eV, or 11% of r²SCAN+rVV10's value. RPBE, without dispersion, has the same sign as r²SCAN+rVV10.", "zero_point_term_to_add_eV": {"r²SCAN+rVV10": 0.02}}, {"quantity": "reaction energy to the lowest product found", "definition": "The same equation's energy, to the lowest product of a separate search over sites and conformers, which a learned potential proposed and DFT relaxed. No path to that product was calculated. This case's series take this value. Its route or site, before it relaxed: with only the ligand brought to a Re atom bonded to nine Re. In it W65 is bonded to Cl67, Cl70, Cl69, Re62, Cl68, Re57, Re58 and Re61; Cl66 is bonded to Re49, Re54 and Re53.", "eV": {"r²SCAN+rVV10": -5.85, "rev-vdW-DF2": -5.21, "RPBE": -2.86}, "agreement": "The slab's 2 methods with dispersion agree on the sign, and span 0.64 eV, or 11% of r²SCAN+rVV10's value. RPBE, without dispersion, has the same sign as r²SCAN+rVV10."}], "rate_constants": {"about": "log₁₀ of rates in s⁻¹ over one saddle at one site, by harmonic transition-state theory. Each takes its method's energies, and r²SCAN+rVV10's quantum vibrations of the atoms that the zero-point terms cover, with those under 50 cm⁻¹ raised to that. The spread is that of the methods with dispersion. It isn't the whole error, since tunnelling, other paths, anharmonic motion and the other atoms' entropy are left out. None is given where a barrier is too low for the theory, or from a molecule that the method binds by under 3kT. They haven't been checked against measurements, and aren't rates of growth or etching.", "tables": [{"of": "From the path's start over the saddle. The molecule can desorb instead, so this doesn't rank gases by how readily they react.", "rates": [{"celsius": 100, "log10_per_second": {"r²SCAN+rVV10": null, "rev-vdW-DF2": 11.7, "RPBE": 11.6}}, {"celsius": 200, "log10_per_second": {"r²SCAN+rVV10": null, "rev-vdW-DF2": 11.9, "RPBE": 11.7}}, {"celsius": 300, "log10_per_second": {"r²SCAN+rVV10": null, "rev-vdW-DF2": 11.9, "RPBE": 11.8}}, {"celsius": 400, "log10_per_second": {"r²SCAN+rVV10": null, "rev-vdW-DF2": 12.0, "RPBE": 11.9}}]}, {"of": "Backwards from the path's end over the saddle.", "rates": [{"celsius": 100, "log10_per_second": {"r²SCAN+rVV10": 10.5, "rev-vdW-DF2": 10.1, "RPBE": null}, "spread_in_decades": 0.4}, {"celsius": 200, "log10_per_second": {"r²SCAN+rVV10": 10.9, "rev-vdW-DF2": 10.6, "RPBE": null}, "spread_in_decades": 0.3}, {"celsius": 300, "log10_per_second": {"r²SCAN+rVV10": 11.2, "rev-vdW-DF2": 10.9, "RPBE": null}, "spread_in_decades": 0.3}, {"celsius": 400, "log10_per_second": {"r²SCAN+rVV10": 11.3, "rev-vdW-DF2": 11.1, "RPBE": null}, "spread_in_decades": 0.2}]}]}, "notes": ["In the potential, 9 of the 29 paths that were found reached the product with no saddle."], "states": {"about": "All of these are r²SCAN+rVV10's, unless a key names another method. An atom's number is its place in the cell, and a bonded neighbour is any atom within about 1.3 times the sum of the covalent radii, which at a saddle can be a mere contact. Energies count from the surface before the step, with any arriving gas far away. An imaginary wavenumber is from DFT's curvature along a direction that the optimiser's model gave, so its size is a lower limit. Atoms' moments are Hirshfeld's. Where a molecule has no bound empty level, its LUMO is a state of its box. A d band's centre is taken from 10 eV below the Fermi level to 5 eV above. The dipole is the whole cell's, and is positive where its positive end is on top.", "in_order": [{"state": "the surface before the step", "is": "a minimum", "bonded_neighbours_Å": {"Re49": "9 Re at 2.62 to 2.75", "Re53": "9 Re at 2.62 to 2.75"}, "bader_charges_e": {"Re49": -0.08, "Re53": -0.08}, "work_function_eV": 5.12, "d_band_centres_from_the_fermi_level_eV": {"Re49": -0.62, "Re53": -0.62}, "dipole_e_Å": 0.11}, {"state": "the arriving gas", "is": "a molecule of WCl₅", "lengths_Å": {"W65–Cl66": 2.31}, "bonded_neighbours_Å": {"W65": "Cl70 2.23, Cl69 2.23, Cl67 2.24, Cl68 2.31, Cl66 2.31", "Cl66": "W65 2.31"}, "bader_charges_e": {"W65": 2.25, "Cl66": -0.49}, "moments_muB": {"molecule": 1.0, "W65": 0.74}, "homo_lumo_gap_eV": {"r²SCAN+rVV10": 0.53}}, {"state": "the path's start", "is": "a minimum", "energy_eV": -5.03, "lengths_Å": {"W65–Cl66": 2.45, "W65–Re53": 2.63, "Cl66–Re49": 2.92}, "bonded_neighbours_Å": {"Re49": "9 Re at 2.61 to 2.77", "Re53": "Cl66 2.52, W65 2.63, 9 Re at 2.65 to 2.87", "W65": "Cl69 2.37, Cl70 2.41, Cl68 2.45, Cl66 2.45, Cl67 2.46, Re53 2.63, Re57 2.63, Re56 3.09", "Cl66": "W65 2.45, Re53 2.52"}, "bader_charges_e": {"Re49": -0.01, "Re53": 0.0, "W65": 1.59, "Cl66": -0.53, "sum over the atoms from the gas": -1.1}, "moments_muB": {"cell": 0.88, "Re49": 0.0, "Re53": -0.06, "W65": 0.74, "Cl66": 0.04}, "work_function_eV": 5.67, "dipole_e_Å": -0.21, "other_bonds_since_the_reactants": "Re53–Cl66, Re56–W65, Re56–Cl70, Re57–W65, Re57–Cl68 and Re58–Cl67 formed"}, {"state": "the saddle", "is": "a saddle", "energy_eV": -5.0, "lengths_Å": {"W65–Cl66": 2.56, "W65–Re53": 2.58, "Cl66–Re49": 2.69}, "imaginary_wavenumber_per_cm": 36, "bonded_neighbours_Å": {"Re49": "9 Re at 2.63 to 2.78, Cl66 2.69", "Re53": "Cl66 2.54, W65 2.58, 9 Re at 2.64 to 2.87", "W65": "Cl69 2.37, Cl68 2.40, Cl70 2.42, Cl67 2.44, Cl66 2.56, Re53 2.58, Re57 2.67, Re56 3.18, Re58 3.29", "Cl66": "Re53 2.54, Re49 2.69, W65 2.56"}, "bader_charges_e": {"Re49": 0.01, "Re53": -0.03, "W65": 1.57, "Cl66": -0.54, "sum over the atoms from the gas": -1.12}, "moments_muB": {"cell": 0.93, "Re49": 0.01, "Re53": -0.06, "W65": 0.75, "Cl66": 0.02}, "work_function_eV": 5.64, "dipole_e_Å": -0.2, "other_bonds_since_the_reactants": "Re56–W65, Re56–Cl70, Re57–W65, Re57–Cl68, Re58–W65 and Re58–Cl67 formed"}, {"state": "the path's end", "is": "a minimum", "energy_eV": -5.13, "lengths_Å": {"W65–Cl66": 3.42, "W65–Re53": 2.5, "Cl66–Re49": 2.44}, "bonded_neighbours_Å": {"Re49": "Cl66 2.44, 9 Re at 2.62 to 2.85", "Re53": "W65 2.50, Cl66 2.52, 9 Re at 2.74 to 2.84", "W65": "Cl69 2.31, Cl70 2.39, Cl67 2.49, Cl68 2.54, Re53 2.50, Re57 2.62, Re56 2.83", "Cl66": "Re49 2.44, Re54 2.46, Re53 2.52"}, "bader_charges_e": {"Re49": 0.08, "Re53": 0.01, "W65": 1.36, "Cl66": -0.52, "sum over the atoms from the gas": -1.35}, "moments_muB": {"cell": 0.46, "Re49": 0.0, "Re53": -0.06, "W65": 0.39, "Cl66": 0.0}, "work_function_eV": 5.13, "dipole_e_Å": 0.1, "other_bonds_since_the_reactants": "Re53–Cl66, Re54–Cl66, Re56–W65, Re56–Cl70, Re57–W65, Re57–Cl68, Re58–Cl67, Re60–Cl68 and 1 more formed"}]}, "structures": {"about": "Positions in Å of the reacting groups and the atoms that hold them, with the vacuum along +z. The slab is periodic in its plane, so two bonded atoms may be printed a cell apart. The minima and saddles are r²SCAN+rVV10's.", "the path's start": "Re49 1.37 0.80 12.59; Re53 4.07 0.76 12.68; Re54 2.75 3.19 12.57; Re56 5.50 -1.63 12.73; Re57 6.94 0.76 12.69; Re58 5.50 3.19 12.69; Re60 8.28 -1.61 12.58; Re61 9.64 0.80 12.59; W65 5.50 0.60 14.88; Cl66 3.05 0.63 14.98; Cl67 5.54 3.04 15.14; Cl68 7.94 0.51 14.98; Cl69 5.50 0.68 17.25; Cl70 5.46 -1.79 15.18", "the saddle": "Re49 1.37 0.78 12.63; Re53 4.09 0.78 12.63; Re54 2.75 3.19 12.58; Re56 5.48 -1.62 12.73; Re57 6.96 0.75 12.71; Re58 5.52 3.19 12.69; Re60 8.27 -1.62 12.59; Re61 9.66 0.80 12.57; W65 5.39 0.73 14.86; Cl66 2.87 1.17 14.82; Cl67 5.58 3.15 15.14; Cl68 7.77 0.50 15.06; Cl69 5.19 0.79 17.23; Cl70 5.22 -1.67 15.17", "the path's end": "Re49 1.31 0.77 12.62; Re53 4.12 0.75 12.85; Re54 2.75 3.22 12.61; Re56 5.48 -1.63 12.75; Re57 6.93 0.77 12.56; Re58 5.56 3.18 12.67; Re60 8.30 -1.61 12.62; Re61 9.63 0.80 12.58; W65 5.63 0.32 14.80; Cl66 2.51 1.70 14.53; Cl67 6.19 2.73 15.09; Cl68 8.13 -0.07 14.76; Cl69 4.48 0.62 16.78; Cl70 5.49 -2.03 15.20"}, "notes_on_the_results": {"doubts": ["Another proposed path, which might be lower, came to nothing in DFT. It reacted in another way first.", "One of the potential's lowest adsorbed complexes reacted as DFT relaxed it, by this step or another, so there may be a way with no barrier, or a deeper well before the saddle."]}, "run_times": ["search for the step's paths with the learned potential PET-MAD and D3(BJ) (70 atoms): 2,247 s on 16 vCPUs (AMD EPYC).", "first guesses at the step's saddles with the learned potential PET-MAD and D3(BJ) (70 atoms): 299 s on 16 vCPUs (AMD EPYC).", "searches for saddles and their ends with a learned potential, and not DFT, 3 runs (70 atoms): 12 to 32 s each on one shared H100.", "turning groups about their bonds, with no energies: 2 s on 4 vCPUs (Intel Xeon).", "relaxations with a learned potential, and not DFT, 2 runs (70 atoms): 38 to 44 s each on one shared H100.", "checks of the proposed structures with the learned potential PET-MAD and D3(BJ), 2 runs (70 atoms): 38 to 236 s each on 8 vCPUs (Intel Xeon).", "r²SCAN+rVV10 relaxation in our DFT code, with the learned potential PET-MAD choosing the steps (64 atoms): 100 s on 16 vCPUs (AMD EPYC).", "r²SCAN+rVV10 single point in our DFT code, with a search for lower electronic states (64 atoms): 803 s on 16 vCPUs (AMD EPYC).", "r²SCAN+rVV10 relaxation of a molecule in our DFT code, with the learned potential PET-MAD choosing the steps (6 atoms): 114 s on 8 vCPUs (AMD EPYC).", "r²SCAN+rVV10 single point of a molecule in our DFT code, with a search for lower electronic states (6 atoms): 55 s on 8 vCPUs (AMD EPYC).", "r²SCAN+rVV10 search for saddles and their ends in our DFT code, with the learned potential PET-MAD choosing the steps (70 atoms): 7,889 s on 32 vCPUs (AMD EPYC).", "r²SCAN+rVV10 single point in our DFT code, with a search for lower electronic states, 10 runs (70 atoms): 183 to 361 s each on 32 vCPUs (AMD EPYC).", "r²SCAN+rVV10 relaxation in our DFT code, with the learned potential PET-MAD choosing the steps, 7 runs (70 atoms): 271 to 932 s each on 32 vCPUs (AMD EPYC).", "search for the lowest product with the learned potential PET-MAD and D3(BJ) (70 atoms): 421 s on 16 vCPUs (AMD EPYC).", "rev-vdW-DF2 single point in our DFT code, with a search for lower electronic states (70 atoms): 152 s on 32 vCPUs (AMD EPYC).", "RPBE single point in our DFT code, with a search for lower electronic states (70 atoms): 170 s on 32 vCPUs (AMD EPYC).", "rev-vdW-DF2 single point of a molecule in our DFT code, with a search for lower electronic states (6 atoms): 60 s on 8 vCPUs (AMD EPYC).", "RPBE single point of a molecule in our DFT code, with a search for lower electronic states (6 atoms): 35 s on 8 vCPUs (AMD EPYC).", "rev-vdW-DF2 single point in our DFT code, with a search for lower electronic states (64 atoms): 351 s on 16 vCPUs (AMD EPYC).", "RPBE single point in our DFT code, with a search for lower electronic states (64 atoms): 303 s on 16 vCPUs (AMD EPYC).", "rev-vdW-DF2 single points on 3 structures in our DFT code, with a search for lower electronic states (70 atoms): 705 s on 32 vCPUs (AMD EPYC).", "RPBE single points on 3 structures in our DFT code, with a search for lower electronic states (70 atoms): 469 s on 32 vCPUs (AMD EPYC).", "r²SCAN+rVV10 force constants by finite differences in our DFT code, 3 runs (70 atoms): 1,722 to 2,220 s each on 32 vCPUs (AMD EPYC).", "r²SCAN+rVV10 force constants by finite differences in our DFT code (6 atoms): 316 s on 8 vCPUs (AMD EPYC).", "r²SCAN+rVV10 force constants by finite differences in our DFT code (64 atoms): 353 s on 16 vCPUs (AMD EPYC)."]}